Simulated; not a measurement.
{"formula": "Mg14GaSi", "space_group": "P-6m2", "property": "relaxed structure and formation energy", "method": {"name": "r²SCAN", "program": "dft", "known_error": "On alloys and other crystals with few anions or none in our tests, it missed measured formation enthalpies by 0.05 eV per atom and volumes by 1.5% on average. Its competing phases and elements may have used any of our builds. Put on one zero, their energies agreed within 0.13 meV per atom in nine of ten, but about one magnetic run in fifty ended in another state."}, "notes": ["A learned potential took the relaxation's first steps, and DFT finished it. No distortion of lower symmetry was looked for, except any that an order of spins or orbitals brings, so the crystal may be unstable against one.", "The hull is built from a list of measured and predicted phases of these elements, in the same method. Most of those were relaxed by a learned potential and then loosely by DFT, which in a few left the potential's cell as it was.", "The states at the Fermi level are averaged over about 0.1 eV.", "A label such as Mg1 counts that element's sites, in the structure's order.", "The formation energy is relative to hcp Mg, α-Ga and diamond Si.", "The relaxed crystal is itself among the listed phases, one from the Materials Project."], "caution": "Some of these results are doubtful; see the notes after them.", "values": {"formation_energy_eV_per_atom": 0.015, "energy_above_hull_meV_per_atom": 84, "cohesive_energy_eV_per_atom": 1.95, "band_gap_eV": 0.0, "states_at_fermi_level_per_eV_per_atom": 0.4, "unenhanced_sommerfeld_coefficient_mJ_per_K2_per_mol_of_atoms": 0.94, "density_g_per_cm3": 2.15, "volume_Å3_per_atom": 21.19, "magnetic_order": "none", "dimensions_of_bonding": 3, "is_polar": false, "nearest_neighbours_Å": {"Mg–Mg": 3.06, "Mg–Si": 3.06, "Mg–Ga": 3.11}, "neighbours": {"Mg1": "12 Mg (6 at 3.10 and 6 at 3.11 Å) [anticuboctahedron]", "Mg2": "10 Mg (2 at 3.10, 4 at 3.11 and 4 at 3.13 Å) and 2 Ga at 3.11 Å [anticuboctahedron]", "Mg3": "10 Mg (6 at 3.09, 2 at 3.10 and 2 at 3.13 Å) and 2 Si at 3.11 Å [anticuboctahedron]", "Mg4": "10 Mg at 3.06 to 3.16 Å, 1 Si at 3.06 Å and 1 Ga at 3.11 Å [anticuboctahedron]", "Ga": "12 Mg at 3.11 Å [anticuboctahedron]", "Si": "12 Mg (6 at 3.06 and 6 at 3.11 Å) [anticuboctahedron]"}, "lowest_mixture_of_other_formulas": [{"formula": "Mg", "share_of_atoms": 0.594}, {"formula": "Mg5Ga2", "space_group": "Ibam", "share_of_atoms": 0.219, "formation_energy_eV_per_atom": -0.142, "structure_is_from": "the Materials Project"}, {"formula": "Mg2Si", "space_group": "Fm-3m", "share_of_atoms": 0.188, "formation_energy_eV_per_atom": -0.204, "structure_is_from": "the Materials Project"}], "energy_above_that_mixture_meV_per_atom": 84}, "structure": {"cell": {"a": 6.223, "c": 10.111}, "sites": [["Mg", "2g", 0, 0, 0.2496], ["Mg", "3j", 0.8333, 0.1667, 0], ["Mg", "3k", 0.8345, 0.1655, 0.5], ["Mg", "6n", 0.4973, 0.5027, 0.2527], ["Ga", "1c", "1/3", "2/3", 0], ["Si", "1d", "1/3", "2/3", 0.5]], "relaxed_in": "r²SCAN", "before_relaxation": {"source": "a calculated one from the Alexandria database", "space_group": "P-6m2", "cell": {"a": 6.305, "c": 9.995}, "sites": [["Mg", "2g", 0, 0, 0.2508], ["Mg", "3j", 0.833, 0.167, 0], ["Mg", "3k", 0.8342, 0.1658, 0.5], ["Mg", "6n", 0.4972, 0.5028, 0.2553], ["Ga", "1c", "1/3", "2/3", 0], ["Si", "1d", "1/3", "2/3", 0.5]]}}, "notes_on_the_results": {"notes": ["Learned potentials relaxed some other structures of this formula and put them higher, and DFT didn't calculate them, so one may still be lower. The nearest is in space group Amm2, and is estimated to lie about 5 meV per atom higher.", "No moments survive from a start with parallel spins."]}, "run_times": {"relaxation_and_ground_state": ["The learned potential PET-MAD, first guess at the structure, which DFT may not use (16 atoms): 19 s on 4 vCPUs (AMD EPYC).", "r²SCAN single point, 3 runs (16 atoms): from 17 s (144 k-points, light settings) to 55 s (144 k-points, spin-polarised, light settings) on 4 vCPUs, summing to 93 s.", "r²SCAN relaxation, 2 runs (16 atoms): 9 s (144 k-points, 5 steps) and 18 s (847 k-points, 4 steps) on 16 vCPUs (Intel Xeon).", "r²SCAN single point with band energies (16 atoms, 196 k-points, bands at 88 k-points): 23 s on 16 vCPUs (Intel Xeon).", "Together these used 21 vCPU-minutes."]}}